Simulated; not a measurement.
{"material": "amorphous SiO₂/largely crystalline HfO₂ with an oxide layer of 50% Ga and 50% Mo", "family": "dipole layers between amorphous silica and largely crystalline hafnia", "design": {"dopant": "Ga", "codopant": "Mo", "share": 50}, "added_cations_1e14_per_cm2": {"Ga": 3.63, "Mo": 3.63}, "method": "Learned potentials made this structure. NEP89 quenched the two films, and PET-MAD relaxed them, and then, with every mass set to 25 u, melted the middle of the stack at 5000 K, held it at 3200 K for 4.5 ps, cooled it to 1400 K in 9 ps and then to 100 K, and relaxed it. r²SCAN at 500 eV (PAW, Γ point, dipole correction) then relaxed it for up to 12 steps, towards 0.12 eV/Å. Atoms tagged 0 stayed where the potentials put them, and those tagged 2 moved as one body. The undoped stacks' and crystalline oxides' values were calculated beforehand in the DFT code, with the same PAW files. A threshold shift is the vacuum step of a blank, which is the same stack with a layer of HfO₂, less this stack's.", "check_against_measurements": "This method missed its check: for six elements, differences between mean shifts were 0.32 V off, where 0.25 was allowed and predicting no change gives 0.44. That supports a large change's direction, and not its size. The other quantities are unchecked. No measured shift was compared for Ga. No measured shift was compared for Mo.", "limits": "There is no silicon channel, gate metal or fixed charge, and the layer was put at the interface by hand. The potentials have no explicit long-range electrostatics. PET-MAD's energies favour large dipoles more than r²SCAN's do, so it probably exaggerates differences between layers. The slab's free faces can set its gap. The melt's height is fixed by an assumed volume for each oxide, which the added thickness mostly repeats.", "note": "This is one small glass. Its step scatters from glass to glass by 0.6 to 1.2 V, depending on the layer, so only the mean of many is a prediction. A state's shares are as the DFT code divides it among the atoms, and another division would give other shares.", "zero_of_the_shifts": "The blank only adds HfO₂ to HfO₂, which should shift nothing, yet its vacuum step lies 0.26 ± 0.05 V from that of the stack with no layer, for an unknown cause. So the zero of these shifts is unsure by about that much, and those from the blank were mostly more negative than the measured ones.", "threshold_shift_of_all_cells_V": {"mean": -0.004, "standard_error": 0.075, "cells": 128, "mean_from_the_stack_with_no_layer": 0.261}, "r2SCAN": {"vacuum_step_hafnia_less_silica_eV": -1.222, "slab_gap_eV": 2.201, "highest_filled_state_shares": {"Si": 0.0, "O": 0.95, "Hf": 0.04, "Ga": 0.01, "Mo": 0.0}, "lowest_empty_state_shares": {"Si": 0.0, "O": 0.36, "Hf": 0.04, "Ga": 0.0, "Mo": 0.59}, "threshold_shift_V": -0.753, "largest_force_left_eV_per_angstrom": 0.093, "dopants": {"Ga": {"effective_coordination_number": 4.22, "oxygen_bond_angstrom": 1.888, "share_of_its_oxygens_on_Si": 0.33, "share_of_its_oxygens_on_Hf": 0.53}, "Mo": {"effective_coordination_number": 4.38, "oxygen_bond_angstrom": 1.812, "share_of_its_oxygens_on_Si": 0.0, "share_of_its_oxygens_on_Hf": 0.59}}, "Si_O_Si_bridges": 46, "oxygens_on_one_Si": 4, "O_O_bonds": 0}, "structure_from_the_learned_potentials": {"cell_angstrom": [10.5, 10.5, 30.0], "elements": "Si Si O O O Si O Si Si O O Si O O Si O O O O O O Si O O Si Si Si Si O O O Si O O O O Si O Si O O O O O Si O O O Si O O Si O Si O O Si O O O Si O Si O O O O O Si O Si O O O O Hf O Hf O Hf O O Hf O Hf Hf O O Hf O O O Hf O Hf O Hf O O O Hf O Hf O Hf Hf O Hf O O O O O O O O O O O O Hf O O O O Hf Hf O O Hf O O O Hf Hf Hf O Hf O O Hf O O O Ga O O O Mo O Ga O O O Ga O O Mo Ga O Mo O O O O O O O O Mo", "tags": "01101100010001111011011010111101100111011111110010010011101000001100010021211111222212222112121221111122111221211121212122121212122221222111221111111111111111111111111111", "positions_angstrom": [[5.265, 9.789, 6.366], [7.564, 5.761, 9.367], [1.645, 6.073, 13.726], [4.364, 3.748, 6.77], [8.65, 5.313, 10.5], [1.304, 4.819, 12.744], [2.082, 4.79, 7.421], [4.171, 7.804, 8.379], [0.012, 1.104, 7.092], [3.508, 9.574, 12.059], [4.382, 6.175, 8.098], [0.307, 8.926, 6.101], [2.952, 1.602, 7.575], [9.675, 1.594, 13.445], [9.586, 8.462, 11.527], [8.111, 3.713, 13.102], [6.587, 5.692, 12.399], [5.263, 8.869, 7.743], [9.831, 3.079, 11.21], [0.441, 7.969, 12.261], [6.665, 4.502, 8.891], [4.226, 8.223, 11.555], [1.786, 2.929, 9.319], [0.81, 10.486, 6.204], [10.492, 0.277, 13.03], [8.231, 9.89, 6.338], [3.181, 6.673, 13.891], [6.873, 7.131, 11.727], [2.694, 4.033, 12.602], [1.412, 0.652, 12.348], [0.596, 0.721, 8.59], [6.718, 4.073, 12.414], [0.182, 3.973, 13.515], [3.448, 6.298, 5.73], [4.139, 8.991, 5.439], [9.526, 10.034, 11.963], [2.862, 0.489, 11.661], [6.788, 3.192, 11.018], [2.056, 1.378, 8.908], [3.663, 6.931, 12.373], [9.465, 8.262, 9.915], [7.47, 3.282, 15.35], [6.683, 6.885, 10.124], [5.308, 3.604, 13.06], [10.049, 4.51, 10.466], [3.802, 1.722, 12.082], [1.498, 8.148, 5.31], [10.365, 4.466, 8.897], [9.54, 3.058, 12.821], [6.758, 9.815, 5.679], [2.825, 8.132, 7.52], [5.768, 3.483, 9.79], [8.307, 6.558, 8.19], [2.994, 7.885, 5.913], [4.01, 8.036, 9.964], [2.765, 0.507, 10.04], [4.037, 3.321, 12.092], [8.932, 0.849, 6.729], [8.302, 7.704, 12.178], [9.318, 9.075, 5.412], [3.603, 5.219, 6.99], [0.397, 2.699, 6.982], [4.455, 2.186, 7.377], [5.073, 0.924, 6.54], [4.408, 3.92, 10.597], [0.725, 5.267, 11.294], [5.297, 2.321, 8.776], [10.45, 8.149, 7.519], [1.056, 3.74, 8.091], [5.775, 8.281, 12.023], [9.045, 8.014, 8.349], [8.076, 9.159, 7.771], [1.982, 5.679, 24.63], [3.647, 1.842, 17.853], [8.978, 5.678, 24.627], [8.927, 8.658, 19.314], [10.174, 7.034, 18.423], [3.574, 5.552, 20.586], [9.903, 5.022, 16.488], [7.009, 0.737, 20.583], [8.971, 2.869, 24.686], [1.976, 0.428, 24.636], [0.229, 1.72, 24.264], [0.233, 0.466, 22.681], [1.796, 2.811, 18.268], [8.984, 9.558, 23.167], [8.982, 0.43, 24.638], [0.228, 3.193, 22.878], [3.73, 6.968, 24.263], [5.045, 6.767, 19.829], [7.184, 7.719, 19.138], [5.479, 8.118, 24.69], [7.086, 6.199, 20.58], [5.475, 0.428, 24.623], [2.068, 8.573, 18.907], [7.237, 0.461, 22.68], [1.98, 4.306, 23.159], [8.984, 4.532, 20.967], [1.817, 4.639, 21.162], [1.987, 6.883, 20.013], [5.533, 3.613, 19.085], [5.539, 9.897, 21.085], [8.975, 4.304, 23.161], [7.216, 5.715, 22.68], [0.232, 5.813, 20.476], [3.754, 0.402, 20.49], [2.105, 1.633, 20.138], [5.473, 4.308, 23.163], [1.982, 2.87, 24.687], [9.057, 7.069, 20.714], [1.98, 8.12, 24.689], [7.652, 6.556, 16.69], [0.305, 9.727, 18.92], [1.932, 9.663, 20.978], [7.234, 8.439, 22.878], [9.239, 1.873, 21.036], [5.475, 5.676, 24.641], [9.002, 9.848, 20.974], [3.718, 0.459, 22.675], [0.18, 4.257, 19.161], [5.48, 9.55, 23.16], [5.472, 2.868, 24.687], [3.566, 7.107, 17.422], [3.731, 8.435, 22.87], [3.654, 9.656, 18.941], [3.725, 1.719, 24.256], [0.199, 10.294, 16.606], [3.727, 3.183, 22.862], [5.502, 4.603, 21.055], [7.229, 6.968, 24.265], [0.233, 8.439, 22.868], [0.234, 5.716, 22.676], [7.222, 3.188, 22.868], [0.384, 0.571, 20.55], [0.232, 6.972, 24.258], [1.981, 9.556, 23.161], [3.734, 5.712, 22.679], [5.805, 6.754, 17.88], [4.328, 2.532, 15.266], [5.108, 4.905, 17.392], [7.225, 1.722, 24.259], [8.985, 8.118, 24.69], [5.655, 8.5, 16.812], [5.196, 1.755, 20.176], [0.83, 8.08, 14.04], [0.328, 9.932, 14.431], [6.54, 0.59, 16.079], [7.337, 2.704, 19.882], [9.426, 6.607, 16.721], [9.106, 1.062, 16.158], [3.489, 5.303, 16.596], [7.492, 10.351, 18.852], [1.237, 1.361, 16.948], [2.721, 8.104, 14.577], [3.568, 8.624, 16.29], [10.172, 7.453, 15.306], [4.041, 5.832, 14.91], [4.656, 1.391, 16.444], [7.09, 9.615, 17.115], [2.131, 4.231, 16.967], [7.756, 2.174, 16.554], [10.387, 1.853, 18.965], [3.918, 10.377, 15.825], [1.739, 8.96, 16.923], [3.543, 4.041, 19.323], [7.012, 5.12, 18.979], [8.582, 3.189, 17.838], [6.091, 2.323, 17.576], [8.892, 9.04, 17.153], [9.16, 3.096, 19.662]]}, "structure_after_r2SCAN": {"cell_angstrom": [10.5, 10.5, 30.0], "elements": "Si Si O O O Si O Si Si O O Si O O Si O O O O O O Si O O Si Si Si Si O O O Si O O O O Si O Si O O O O O Si O O O Si O O Si O Si O O Si O O O Si O Si O O O O O Si O Si O O O O Hf O Hf O Hf O O Hf O Hf Hf O O Hf O O O Hf O Hf O Hf O O O Hf O Hf O Hf Hf O Hf O O O O O O O O O O O O Hf O O O O Hf Hf O O Hf O O O Hf Hf Hf O Hf O O Hf O O O Ga O O O Mo O Ga O O O Ga O O Mo Ga O Mo O O O O O O O O Mo", "tags": "01101100010001111011011010111101100111011111110010010011101000001100010021211111222212222112121221111122111221211121212122121212122221222111221111111111111111111111111111", "positions_angstrom": [[5.265, 9.789, 6.366], [7.541, 5.777, 9.36], [1.425, 6.057, 13.736], [4.364, 3.748, 6.77], [8.613, 5.33, 10.496], [1.228, 4.785, 12.741], [2.082, 4.79, 7.421], [4.171, 7.804, 8.379], [0.012, 1.104, 7.092], [3.441, 9.599, 12.077], [4.382, 6.175, 8.098], [0.307, 8.926, 6.101], [2.952, 1.602, 7.575], [9.509, 1.564, 13.402], [9.479, 8.454, 11.515], [8.077, 3.773, 13.133], [6.493, 5.68, 12.383], [5.263, 8.869, 7.743], [9.738, 3.066, 11.184], [0.3, 7.958, 12.29], [6.665, 4.502, 8.891], [4.109, 8.228, 11.569], [1.787, 2.928, 9.316], [0.81, 10.486, 6.204], [10.344, 0.254, 13.008], [8.231, 9.89, 6.338], [2.936, 6.712, 13.907], [6.768, 7.119, 11.711], [2.675, 4.124, 12.59], [1.297, 0.61, 12.376], [0.596, 0.721, 8.59], [6.665, 4.067, 12.438], [0.172, 3.847, 13.492], [3.448, 6.298, 5.73], [4.139, 8.991, 5.439], [9.408, 10.033, 11.9], [2.754, 0.497, 11.689], [6.763, 3.19, 11.036], [2.056, 1.378, 8.908], [3.474, 6.988, 12.412], [9.431, 8.243, 9.91], [6.928, 3.168, 15.199], [6.625, 6.884, 10.102], [5.256, 3.569, 13.063], [9.991, 4.498, 10.453], [3.662, 1.753, 12.108], [1.498, 8.148, 5.31], [10.365, 4.466, 8.897], [9.459, 3.037, 12.8], [6.758, 9.815, 5.679], [2.825, 8.132, 7.52], [5.76, 3.485, 9.796], [8.307, 6.558, 8.19], [2.994, 7.885, 5.913], [3.955, 8.037, 9.964], [2.715, 0.51, 10.066], [3.979, 3.336, 12.094], [8.932, 0.849, 6.729], [8.187, 7.71, 12.157], [9.318, 9.075, 5.412], [3.603, 5.219, 6.99], [0.397, 2.699, 6.982], [4.455, 2.186, 7.377], [5.073, 0.924, 6.54], [4.387, 3.91, 10.594], [0.652, 5.24, 11.3], [5.297, 2.321, 8.776], [10.45, 8.149, 7.519], [1.056, 3.74, 8.091], [5.656, 8.238, 12.036], [9.045, 8.014, 8.349], [8.076, 9.159, 7.771], [1.354, 5.659, 24.575], [3.115, 1.893, 17.804], [8.35, 5.659, 24.571], [8.318, 8.61, 19.261], [9.572, 6.984, 18.356], [2.969, 5.521, 20.522], [9.349, 5.024, 16.35], [6.425, 0.697, 20.524], [8.343, 2.849, 24.631], [1.348, 0.408, 24.581], [-0.399, 1.7, 24.209], [-0.395, 0.447, 22.625], [1.229, 2.817, 18.214], [8.356, 9.538, 23.111], [8.354, 0.41, 24.583], [-0.4, 3.173, 22.823], [3.102, 6.948, 24.207], [4.461, 6.708, 19.761], [6.584, 7.674, 19.086], [4.851, 8.098, 24.634], [6.488, 6.144, 20.518], [4.847, 0.408, 24.567], [1.462, 8.559, 18.905], [6.609, 0.441, 22.625], [1.352, 4.286, 23.104], [8.369, 4.495, 20.901], [1.202, 4.613, 21.103], [1.38, 6.848, 19.965], [4.928, 3.549, 19.028], [4.928, 9.874, 21.032], [8.347, 4.284, 23.105], [6.588, 5.695, 22.625], [-0.376, 5.77, 20.415], [3.156, 0.384, 20.438], [1.492, 1.605, 20.08], [4.845, 4.288, 23.108], [1.354, 2.85, 24.632], [8.464, 7.04, 20.662], [1.352, 8.101, 24.633], [7.107, 6.555, 16.599], [-0.307, 9.698, 18.868], [1.315, 9.642, 20.922], [6.606, 8.419, 22.822], [8.617, 1.853, 20.977], [4.847, 5.656, 24.586], [8.374, 9.817, 20.916], [3.09, 0.439, 22.62], [-0.422, 4.22, 19.096], [4.852, 9.53, 23.104], [4.844, 2.849, 24.632], [3.049, 7.032, 17.392], [3.103, 8.415, 22.814], [3.054, 9.636, 18.894], [3.097, 1.699, 24.201], [-0.32, 10.246, 16.566], [3.099, 3.163, 22.806], [4.886, 4.555, 20.993], [6.601, 6.948, 24.209], [-0.395, 8.419, 22.812], [-0.394, 5.696, 22.62], [6.594, 3.169, 22.812], [-0.239, 0.557, 20.49], [-0.396, 6.952, 24.203], [1.353, 9.536, 23.106], [3.106, 5.692, 22.623], [5.248, 6.687, 17.811], [3.794, 2.522, 15.185], [4.546, 4.82, 17.371], [6.597, 1.702, 24.203], [8.357, 8.098, 24.635], [5.081, 8.474, 16.779], [4.601, 1.715, 20.121], [0.525, 8.036, 14.092], [0.043, 9.907, 14.421], [5.994, 0.55, 16.012], [6.74, 2.654, 19.797], [8.886, 6.605, 16.631], [8.59, 1.013, 16.092], [2.966, 5.258, 16.53], [6.895, 10.31, 18.789], [0.706, 1.298, 16.95], [2.398, 8.112, 14.599], [3.09, 8.623, 16.353], [9.742, 7.487, 15.279], [3.757, 5.848, 14.942], [4.118, 1.408, 16.393], [6.529, 9.577, 17.044], [1.592, 4.188, 16.871], [7.226, 2.12, 16.451], [9.766, 1.821, 18.901], [3.354, 10.391, 15.855], [1.216, 8.897, 16.913], [2.924, 4.005, 19.278], [6.436, 5.068, 18.925], [8.016, 3.173, 17.735], [5.571, 2.289, 17.5], [8.315, 8.99, 17.091], [8.55, 3.066, 19.574]]}, "run_times": ["melt and quench of 2 cells with the learned potential PET-MAD, 64 runs (170 atoms): 2,516 to 6,238 s each on 4 vCPUs (AMD EPYC, Intel Xeon).", "r²SCAN relaxation, 128 runs (170 atoms): 104 to 777 s each on 16 vCPUs (AMD EPYC, Intel Xeon).", "HSE06 single point, 4 runs (170 atoms): 717 to 987 s each on 16 vCPUs (AMD EPYC, Intel Xeon)."]}